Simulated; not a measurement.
{"formula": "KScIn2Br6", "space_group": "R-3", "property": "refractive index and optical absorption", "method": {"name": "r²SCAN+rVV10 by independent particles, moved to HSE06's gap, without excitons, local fields, phonons or spin–orbit coupling", "program": "dft", "known_error": "In our tests on 54 crystals with direct gaps over 1.2 eV, it missed the refractive index measured below the gap by 3% on average, while Abbe numbers were about a quarter too high, and absorption near the edge was often only half the measured."}, "notes": ["The onsets share the error of HSE06's gap. In our tests on 31 oxides and halides of Zn, Cd, Ga, In, Ge, Sn or Sb, HSE06's gap was nearly always narrower than the measured one, by 0.55 eV on average.", "The remaining notes are on the crystal's structure and ground state.", "The gap of a halide in r²SCAN+rVV10 is typically 25 to 35% too narrow, by our tests."], "structure": {"cell": {"a": 8.308, "c": 17.105}, "sites": [["K", "3a", 0, 0, 0], ["Sc", "3b", 0, 0, 0.5], ["In", "6c", 0, 0, 0.2689], ["Br", "18f", 0.0406, 0.2756, 0.5904]], "relaxed_in": "r²SCAN+rVV10", "starting_structure": "a calculated one from the Alexandria database"}, "values": {"refractive_index_at_long_wavelengths": 2.0, "electronic_permittivity": 4.02, "refractive_index_at_589_nm": 2.1, "refractive_index_at_589_nm_by_polarisation": {"across c": 2.09, "along c": 2.1}, "birefringence_at_long_wavelengths": 0.009, "birefringence_at_589_nm": 0.011, "abbe_number": 14, "onset_of_direct_absorption_at_1_per_μm_eV": 3.59, "onset_above_band_gap_eV": 0.01, "onset_of_direct_absorption_at_10_per_μm_eV": 3.68, "direct_absorption_at_589_nm_per_μm": 0, "efficiency_of_an_ideal_solar_cell_0.5_μm_thick_by_direct_absorption_percent": 0.9}, "ground_state": {"method": "r²SCAN+rVV10", "program": "dft", "energy_above_hull_meV_per_atom": 30, "magnetic_order": "none"}, "notes_on_the_results": {"notes": ["Every transition is moved up by 0.66 eV, which makes the least direct gap 3.58 eV, as in HSE06. That is also its band gap.", "The transition across r²SCAN+rVV10's least direct gap, at Γ, is weak: its Kane energy 2|p|²/m is 0.54 eV, as a mean over polarisations (0.80 across c and 0.00 along c). That is summed over the 2 transitions within about 0.03 eV of the lowest. The first transition at that point whose mean Kane energy is 1 eV or more lies 1.00 eV higher.", "The polarisations' onsets lie close together: their spread, from where one reaches 1 per μm to where all do, is 0.05 eV.", "Up to 11 eV, the mean ε₂, smoothed by 0.1 eV, has peaks of 2.6 at 3.9 eV and 7.1 at 6.1 eV.", "The remaining notes are on the crystal's structure and ground state.", "The crystal's relaxation began in space group R3 with 10 atoms in the primitive cell, and ended within 0.03 Å of the higher symmetry of space group R-3."]}, "run_times": {"this_property": ["HSE06 single point with band energies (10 atoms, 3×3×3 k-mesh, bands at 3 k-points): 21 s on 16 vCPUs (Intel Xeon).", "r²SCAN+rVV10 single point with independent-particle optics (10 atoms, 4×4×4 k-mesh, 108 bands, k·p interpolation between the k-points): 51 s on 4 vCPUs (Intel Xeon).", "r²SCAN+rVV10 single point with independent-particle optics (10 atoms, 4×4×4 k-mesh, 1 k-point for the optics, 29 empty bands): 33 s on 4 vCPUs (Intel Xeon).", "Together these used 11 vCPU-minutes."]}}